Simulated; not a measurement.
{"title": "Selective deposition: a molecule's loss from a full layer of nPrCOOH [butanoic acid] on amorphous SiO₂ with 4.1 OH per nm², by H₂O [water]", "notation": "A star marks what is bound to the surface. Where an atom or a bond is called the face's, it may be the layer's.", "scope": "Only a few sorts of loss were searched, and “the by-product” is whatever leaves the layer. No other isomer of what leaves was searched.", "series": [{"series": "Selective deposition: a molecule's loss from a layer of nPrCOOH [butanoic acid] on each surface, by H₂O [water]", "what_changes": "the surface"}, {"series": "Selective deposition: a molecule's loss from a layer of each inhibitor on amorphous SiO₂ with 4.1 OH per nm², by H₂O [water]", "what_changes": "the inhibitor"}, {"series": "Selective deposition: a molecule's loss from a layer of nPrCOOH [butanoic acid] on amorphous SiO₂ with 4.1 OH per nm², by each co-reactant", "what_changes": "the co-reactant"}], "method": {"slab": "The slab was cut from a glass that the learned potential PET-MAD-S 1.6 quenched from the melt, and that r²SCAN+rVV10 relaxed to zero stress. Its lower part is held, and the cut bonds there are capped with H or OH. That potential chose which silanols to condense, and annealed the top, and r²SCAN+rVV10 then chose among several forms. It carries a layer of C₄H₇O₂ from nPrCOOH, held by O–Si bonds, in place of some of the face's OH (nPrCOOH + OH* → C₄H₇O₂* + H₂O), with 5 in the cell, or 3.4 per nm². Learned potentials proposed that packing, and it's full by our own criterion. For each sort of loss up to three molecules were tried, from the half that the potential finds better held (or the nearest pairs, for a disulfide), and the easiest is given. A weaker one may go sooner, and the last ones later. For this record DFT relaxed all but the 34 held atoms of the slab's 156 (Si₂₉C₂₀H₄₂O₆₅), in a periodic cell of 12.05 by 12.04 Å at 91° (1.45 nm²) that is 32.5 Å high.", "dft": "Plane-wave PAW DFT, with a cutoff of 540 eV (around which the plane waves fade out), the Γ point alone, Gaussian smearing of 0.01 eV and a dipole correction. Each gas is one molecule in a box, at the same cutoff. Structures were converged on r²SCAN+rVV10's own forces, to 0.03 eV/Å unless a doubt says otherwise, by our optimiser, in which a learned potential only chooses the next point. Each energy is then a single point with a search for lower electronic states, magnetic ones included. The values in HSE06-D3(BJ), optB88-vdW, rev-vdW-DF2 and ωB97M-V are such single points on r²SCAN+rVV10's structures, and not those methods' own minima or saddles.", "search_for_poses": "The bound state is the lowest unreacted one that the searches for reactions met, so only places near the reacting sites were tried.", "search_for_reactions": "The sorts of reaction were chosen by rule, from the molecule's groups and the face's sites. Each was searched with the potential PET-MAD (PET-MAD-S 1.6, learned from r²SCAN without spin), with D3(BJ) added, from many docked starts at a few sites of each kind, by climbing from half-made bonds and by driving them. DFT followed the likeliest paths of the likeliest sorts, going by their tops and by how firmly their products are held. A product is its own path's, and a lower one may lie at another site. A saddle has a negative curvature in DFT, and was followed down on both sides. No barrier was searched for between the gas, the bound state and a path's own start. A lower path, or another reaction altogether, may exist.", "warnings": "The optimiser's points go through the program's interface for dynamics, which can warn of a trajectory's energy whenever the search jumps to an unrelated structure. A real change of electronic state at a given structure shows against its single point, and is then listed as a doubt.", "states": "All of these are r²SCAN+rVV10's, unless a key names another method. An atom's number is its place in the cell, and a bonded neighbour is any atom within about 1.3 times the sum of the covalent radii, which at a saddle can be a mere contact. Energies count from the surface before the step, with any arriving gas far away. An imaginary wavenumber is from DFT's curvature along a direction that the optimiser's model gave, so its size is a lower limit. A slab's gap and edges are those of the whole thin slab at its k-points, surface states and underside included, so they aren't the material's own. Where a molecule has no bound empty level, its LUMO is a state of its box. The dipole is the whole cell's, and is positive where its positive end is on top. Lists of vibrations hold the other atoms still, and so can give a smaller imaginary one. Positions are those of the molecule and the atoms that hold it, with the vacuum along +z."}, "known_errors": ["This method's transition states missed our check against measurements: r²SCAN+rVV10 put 18 of 19, mostly of small molecules on silicon and metals, lower against the gas than experiments do, and was off by 0.38 eV on average (76% of their mean size, or 3.7 decades in a rate at 250 °C), and rev-vdW-DF2 by 0.30 eV (59%). A second check judged r²SCAN+rVV10's mean errors by pass marks that we fixed beforehand. Its measurements are mostly of small molecules, and its desorptions mostly of weakly bound ones, near 200 K. The 55 free-energy barriers to desorption from metals were 22% off, mostly too high, which passes, but is no better than guessing one value for all (rev-vdW-DF2 was 30% off, mostly too low, and misses). Without Au and Ag r²SCAN+rVV10's error is 32%, which would miss. The 31 on bare oxides and graphite were 18% off, which passes (rev-vdW-DF2 was 29% off, and misses). The 20 prefactors of desorption were 1.5 decades off, mostly too high, which only just passes, but is no better than guessing one value for all. The 16 free-energy barriers to a first reaction on metals were 26% off, mostly too low, which misses (rev-vdW-DF2 was 26% off, mostly too low, and misses). The 14 free-energy barriers to a layer's decomposition on metals were 51% off, mostly too high, which misses, and is no better than guessing one value for all (rev-vdW-DF2 was 50% off, and misses). The worst was four times too high, in a perfect layer that left its fragments no free site, and 3 more layers gave no value. The 10 chances that a precursor reacts at a collision were 4.2 decades off, too high in 8, which misses, and is no better than guessing one value for all (rev-vdW-DF2 was 4.0 decades off, too high in 8, and misses). About half of those references are our estimates from the dose that saturates a face, whereas the calculation is for its best site. The 12 chances that H₂ or CH₄ reacts at a collision with a metal were 1.6 decades off, too high in 12, which passes (rev-vdW-DF2 was 1.0 decades off, too high in 10, and passes). The 43 full layers' densities were 27% off, which misses. On metals the outcome was right for 42 of 43 molecules that react on heating, and 18 of 27 that leave whole, which misses. Another 5 of its slowest cases hadn't ended. No rate was checked for a precursor of Mo, Ru or Hf, on a native oxide, or for any precursor on a layer.", "Outside the rates, energies are electronic ones, extrapolated to no smearing, with no zero-point, thermal or entropy terms and no spin–orbit coupling. They hold for this slab and coverage, and the slab's size wasn't varied for this case.", "The layer is one small, perfect patch, and its neighbours' rearranging adds noise to every energy. A molecule beside a gap, a step or an earlier loss may go much sooner. One that has made further bonds to the face or to its neighbours, which this layer leaves out, may go much later.", "These are calculated steps on ideal slabs, and no forecast of whether or where a film grows, even where the methods agree. A rule that we built on such steps called 22 of 50 published cases of selective deposition rightly (44%), where always saying “no selectivity” gets 25.", "The SiO₂ slab isn't in its lowest form. The values here count from the slab as it was prepared, unless they say otherwise."], "doubts": ["This is one patch of 1.5 nm² of one glass, whose sites differ from each other and from other patches'. It has strained small rings, and hollows about 5 Å deep.", "Some of these results are doubtful; see the notes after them."], "binding": {"value": {"quantity": "adsorption energy, which is negative where it binds. With its sign turned it's the barrier to desorption, if none lies in the way of adsorption", "eV": {"r²SCAN+rVV10": -0.57, "HSE06-D3(BJ)": -0.45, "optB88-vdW": -0.5, "rev-vdW-DF2": -0.46, "ωB97M-V": -0.51}, "agreement": "The slab's 5 methods with dispersion agree on the sign, and span 0.12 eV, or 21% of r²SCAN+rVV10's value."}, "held_by": "1 hydrogen bond between its O and the face's H and 2 hydrogen bonds between its H and the face's O", "shortest_distances_Å": {"its O to the face's H": 1.67, "its H to the face's O": 1.95}, "states": {"the surface alone": {"bonded_neighbours_Å": {"H91": "O90 0.98", "O110": "C108 1.21"}, "bader_charges_e": {"H91": 0.65, "O110": -1.24}, "gap_eV": {"r²SCAN+rVV10": 5.03, "HSE06-D3(BJ)": 6.44}, "band_edges_from_the_vacuum_eV": {"r²SCAN+rVV10": {"highest_filled": -6.74, "lowest_empty": -1.71}, "HSE06-D3(BJ)": {"highest_filled": -7.64, "lowest_empty": -1.2}}, "dipole_e_Å": -0.05}, "the free molecule": {"bonded_neighbours_Å": {"O157": "H158 0.96, H159 0.96", "H158": "O157 0.96"}, "bader_charges_e": {"O157": -1.13, "H158": 0.57}, "homo_lumo_gap_eV": {"r²SCAN+rVV10": 7.22, "HSE06-D3(BJ)": 7.97}}, "the bound molecule": {"bonded_neighbours_Å": {"H91": "O90 0.99", "O110": "C108 1.22", "O157": "H159 0.97, H158 0.97", "H158": "O157 0.97"}, "bader_charges_e": {"H91": 0.66, "O110": -1.26, "O157": -1.2, "H158": 0.62, "sum over the atoms from the gas": 0.02}, "gap_eV": {"r²SCAN+rVV10": 5.28, "HSE06-D3(BJ)": 6.57}, "dipole_e_Å": -0.06}}, "vibrations": {"method": "r²SCAN+rVV10, harmonic, with imaginary wavenumbers written as negative", "moving_atoms": "H3O3", "zero_point_energy_less_the_reactants_eV": 0.1, "wavenumbers_per_cm": [3765, 3632, 3040, 1620, 1164, 1149, 1123, 882, 563, 508, 431, 417, 409, 262, 243, 200, 175, 119]}, "positions_Å": "O90 9.08 4.20 14.75; H91 9.33 3.93 15.67; C108 7.18 6.22 16.79; O110 8.15 5.95 17.47; O157 9.48 3.47 17.27; H158 9.12 4.28 17.67; H159 10.38 3.37 17.59"}, "reactions": [{"sort": "the group's replacement by the co-reactant", "equation": "C₄H₇O₂* + H₂O → nPrCOOH + OH*", "reacting_bonds": {"where_the_path's_search_began": "at a Si atom bonded to four O, for the second molecule that was tried", "bonds_to_form": ["H158–O97", "O157–Si71"], "bonds_to_break": ["O157–H158", "O96–Si71"]}, "outcome": "One saddle was found on the path. The product has a lower form, which a learned potential found and DFT relaxed, and the way to it wasn't calculated.", "doubts": ["Some of these results are doubtful; see the notes after them."], "values": [{"quantity": "barrier, from the bound molecule to the highest saddle", "eV": {"r²SCAN+rVV10": 0.91, "HSE06-D3(BJ)": 0.94, "optB88-vdW": 0.85, "rev-vdW-DF2": 0.85, "ωB97M-V": 0.92}, "agreement": "The slab's 5 methods with dispersion span 0.09 eV, or 10% of r²SCAN+rVV10's value."}, {"quantity": "energy of the highest saddle, from the reactants apart", "eV": {"r²SCAN+rVV10": 0.35, "HSE06-D3(BJ)": 0.49, "optB88-vdW": 0.35, "rev-vdW-DF2": 0.39, "ωB97M-V": 0.41}, "agreement": "The slab's 5 methods with dispersion agree on the sign, and span 0.14 eV, or 40% of r²SCAN+rVV10's value."}, {"quantity": "reaction energy with all the products on the surface, from the reactants apart", "eV": {"r²SCAN+rVV10": -0.82, "HSE06-D3(BJ)": -0.77, "optB88-vdW": -0.82, "rev-vdW-DF2": -0.77, "ωB97M-V": -0.73}, "agreement": "The slab's 5 methods with dispersion agree on the sign, and span 0.09 eV, or 11% of r²SCAN+rVV10's value."}, {"quantity": "reaction energy with the by-product in the gas, from the reactants apart", "eV": {"r²SCAN+rVV10": 0.35, "HSE06-D3(BJ)": 0.37, "optB88-vdW": 0.56, "rev-vdW-DF2": 0.31, "ωB97M-V": 0.47}, "agreement": "The slab's 5 methods with dispersion agree on the sign, and span 0.25 eV, or 71% of r²SCAN+rVV10's value."}, {"quantity": "the same, with the product in its settled form", "eV": {"r²SCAN+rVV10": 0.15, "HSE06-D3(BJ)": 0.17, "optB88-vdW": 0.38, "rev-vdW-DF2": 0.13, "ωB97M-V": 0.25}, "agreement": "The slab's 5 methods with dispersion agree on the sign, and span 0.25 eV, or 167% of r²SCAN+rVV10's value."}, {"quantity": "desorption energy of the by-product, which includes the surface's relaxation afterwards, with no barrier searched for", "eV": {"r²SCAN+rVV10": 1.18, "HSE06-D3(BJ)": 1.14, "optB88-vdW": 1.38, "rev-vdW-DF2": 1.08, "ωB97M-V": 1.19}, "agreement": "The slab's 5 methods with dispersion agree on the sign, and span 0.30 eV, or 25% of r²SCAN+rVV10's value."}], "states": [{"state": "the path's start", "is": "a minimum", "energy_eV": -0.05, "lengths_Å": {"H158–O97": 1.43, "O157–Si71": 1.92, "O157–H158": 1.05, "O96–Si71": 1.73}}, {"state": "the saddle", "is": "a saddle", "energy_eV": 0.35, "lengths_Å": {"H158–O97": 1.0, "O157–Si71": 1.68, "O157–H158": 1.61, "O96–Si71": 2.4}, "angles_deg": {"O157–H158–O97": 158, "H158–O157–Si71": 121, "O96–Si71–O157": 77}, "imaginary_wavenumber_per_cm": 107, "bonded_neighbours_Å": {"Si71": "O65 1.63, O78 1.64, O66 1.68, O157 1.68", "O96": "C95 1.23", "O97": "H158 1.00, C95 1.32", "O157": "H159 0.96, Si71 1.68", "H158": "O97 1.00"}, "bader_charges_e": {"Si71": 3.34, "O96": -1.26, "O97": -1.21, "O157": -1.4, "H158": 0.65}, "gap_eV": {"r²SCAN+rVV10": 4.98, "HSE06-D3(BJ)": 6.39}, "dipole_e_Å": -0.11}, {"state": "the path's end", "is": "a minimum", "energy_eV": -0.82, "lengths_Å": {"H158–O97": 0.98, "O157–Si71": 1.61, "O157–H158": 1.92, "O96–Si71": 3.7}, "bonded_neighbours_Å": {"Si71": "O157 1.61, O65 1.61, O78 1.62, O66 1.65", "O96": "C95 1.23", "O97": "H158 0.98, C95 1.34", "O157": "H159 1.00, Si71 1.61", "H158": "O97 0.98"}, "bader_charges_e": {"Si71": 3.35, "O96": -1.24, "O97": -1.19, "O157": -1.5, "H158": 0.64}, "gap_eV": {"r²SCAN+rVV10": 5.13, "HSE06-D3(BJ)": 6.5}, "dipole_e_Å": -0.16}, {"state": "the surface after the step", "is": "a minimum", "lengths_Å": {"O157–Si71": 1.62}, "bonded_neighbours_Å": {"Si71": "O65 1.61, O157 1.62, O78 1.62, O66 1.65", "O157": "H159 0.96, Si71 1.62"}, "bader_charges_e": {"Si71": 3.35, "O157": -1.43}, "gap_eV": {"r²SCAN+rVV10": 5.09, "HSE06-D3(BJ)": 6.27}, "band_edges_from_the_vacuum_eV": {"r²SCAN+rVV10": {"highest_filled": -6.79, "lowest_empty": -1.7}, "HSE06-D3(BJ)": {"highest_filled": -7.69, "lowest_empty": -1.42}}, "dipole_e_Å": -0.26}, {"state": "the leaving gas", "is": "a molecule of C₄H₈O₂", "lengths_Å": {"H158–O97": 0.97}, "bonded_neighbours_Å": {"O96": "C95 1.20", "O97": "H158 0.97, C95 1.36", "H158": "O97 0.97"}, "bader_charges_e": {"O96": -1.23, "O97": -1.15, "H158": 0.59}, "homo_lumo_gap_eV": {"r²SCAN+rVV10": 6.07, "HSE06-D3(BJ)": 7.2}}, {"state": "the settled product", "bonded_neighbours_Å": {"Si71": "O65 1.61, O157 1.61, O78 1.63, O66 1.64", "O157": "H159 0.97, Si71 1.61"}, "bader_charges_e": {"Si71": 3.35, "O157": -1.46}, "gap_eV": {"r²SCAN+rVV10": 4.89, "HSE06-D3(BJ)": 6.28}, "dipole_e_Å": -0.19}], "vibrations_at_its_top": {"method": "r²SCAN+rVV10, harmonic, with imaginary wavenumbers written as negative", "moving_atoms": "C4H9O5Si", "zero_point_energy_less_the_reactants_eV": 0.13, "wavenumbers_per_cm": [3824, 3136, 3126, 3120, 3099, 3068, 3049, 3026, 3017, 1690, 1497, 1493, 1482, 1475, 1441, 1407, 1370, 1341, 1307, 1275, 1228, 1107, 1096, 1063, 1061, 1054, 958, 944, 926, 903, 883, 828, 792, 739, 621, 575, 563, 479, 446, 392, 386, 373, 368, 329, 285, 272, 228, 217, 205, 171, 120, 88, 77, 67, 63, 19, -101]}, "positions_Å": {"the saddle": "O65 10.67 1.69 13.44; O66 10.57 -0.80 13.85; Si71 10.20 0.66 14.61; O78 8.72 1.28 14.89; C92 15.11 2.18 15.50; C93 14.77 2.37 16.97; C94 13.41 3.05 17.16; C95 12.28 2.15 16.75; O96 11.89 2.06 15.58; O97 11.78 1.44 17.74; H98 15.13 3.14 14.97; H99 16.09 1.72 15.38; H100 14.37 1.55 15.00; H101 15.53 3.00 17.44; H102 14.79 1.41 17.49; H103 13.26 3.31 18.21; H104 13.37 3.94 16.55; O157 10.39 0.00 16.15; H158 11.11 0.83 17.31; H159 10.82 -0.86 16.10", "the surface after the step": "O65 10.72 1.84 13.41; O66 10.53 -0.75 13.89; Si71 10.24 0.76 14.50; O78 8.71 1.14 14.87; O157 11.03 0.90 15.90; H159 11.91 0.53 15.98"}, "notes_on_the_results": {"doubts": ["The path's start lies 0.52 eV above the adsorbed complex. No path up to it was converged, so a higher saddle may lie there."]}}], "rates": {"about": "Rates are by transition-state theory, from each named method's energies on r²SCAN+rVV10's structures, with a value for each temperature. The spread is the range of the methods' logarithms. rev-vdW-DF2 and optB88-vdW are close kin, so their agreement shows little. Gases are ideal, with their translation, rigid rotation, symmetry number and spin. Calculated vibrations are r²SCAN+rVV10's harmonic ones, of the whole molecule and of the surface's light atoms that it engages. A small imaginary one counts as real, and any under 50 cm⁻¹ is raised to that. Every site is taken to cover 0.2 nm², to match the calculated one, to ignore its neighbours and to trap each molecule that strikes it while it's empty. Desorption follows from that by detailed balance. “At once” marks a constant over kT/h, about 10¹³ s⁻¹, where this theory fails and no spread is given. A reaction's rate is how fast an unreacted site is converted for good, if that were its only reaction. A layer's group that leaves as a molecule counts as lost only once it's in the gas. The rate includes the wait for a molecule, so it can't exceed the collisions, and methods that all reach that limit may still differ on the barrier. Tunnelling, other conformers and a weakly bound molecule's free gliding are left out, so the spread isn't the whole error. These are single steps on an ideal face, and not rates of growth.", "celsius": [150, 250, 350, 450], "gas_pressure_Pa": 10, "log10_collisions_with_a_site_per_second": [4.8, 4.7, 4.7, 4.7], "the_whole_molecule": {"vibrations": "calculated", "entropy_of_adsorption_J_per_mol_K_at_250_C_and_1_bar": -144, "desorption": {"log10_prefactor_per_second_at_250_C": 16.1, "arrhenius_activation_energy_eV_at_250_C": {"r²SCAN+rVV10": 0.46, "rev-vdW-DF2": 0.35, "optB88-vdW": 0.39, "HSE06-D3(BJ)": 0.34, "ωB97M-V": 0.4}, "log10_rate_constant_per_second": {"r²SCAN+rVV10": [10.6, 11.7, 12.3, 12.8], "rev-vdW-DF2": [11.9, 12.7, "at once", "at once"], "optB88-vdW": [11.3, 12.3, 12.9, "at once"], "HSE06-D3(BJ)": [12.0, 12.8, "at once", "at once"], "ωB97M-V": [11.3, 12.2, 12.8, "at once"], "spread": [1.4, 1.1, null, null]}}, "log10_share_of_sites_taken_if_it_did_not_react": {"r²SCAN+rVV10": [-5.8, -6.9, -7.6, -8.2], "rev-vdW-DF2": [-7.1, -7.9, -8.5, -8.9], "optB88-vdW": [-6.6, -7.5, -8.2, -8.6], "HSE06-D3(BJ)": [-7.2, -8.0, -8.6, -9.0], "ωB97M-V": [-6.5, -7.5, -8.1, -8.6], "spread": [1.4, 1.1, 1.0, 0.8]}}, "reactions": [{"equation": "C₄H₇O₂* + H₂O → nPrCOOH + OH*", "vibrations": "calculated", "over_its_transition_state_from_the_bound_molecule": {"log10_prefactor_per_second_at_250_C": 12.0, "arrhenius_activation_energy_eV_at_250_C": {"r²SCAN+rVV10": 0.93, "rev-vdW-DF2": 0.86, "optB88-vdW": 0.87, "HSE06-D3(BJ)": 0.95, "ωB97M-V": 0.94}, "log10_rate_constant_per_second": {"r²SCAN+rVV10": [1.0, 3.1, 4.5, 5.6], "rev-vdW-DF2": [1.8, 3.7, 5.1, 6.0], "optB88-vdW": [1.7, 3.7, 5.0, 6.0], "HSE06-D3(BJ)": [0.7, 2.9, 4.3, 5.4], "ωB97M-V": [0.9, 3.0, 4.4, 5.5], "spread": [1.1, 0.8, 0.8, 0.6]}}, "log10_reverse_rate_constant_per_second": {"r²SCAN+rVV10": [-0.7, 1.9, 3.7, 5.0], "rev-vdW-DF2": [-0.6, 2.0, 3.8, 5.1], "optB88-vdW": [-0.8, 1.9, 3.7, 5.0], "HSE06-D3(BJ)": [-1.8, 1.1, 3.0, 4.4], "ωB97M-V": [-0.4, 2.2, 3.9, 5.2], "spread": [1.4, 1.1, 0.9, 0.8]}, "desorption_of_its_by_product": {"log10_prefactor_per_second_at_250_C": 19.0, "arrhenius_activation_energy_eV_at_250_C": {"r²SCAN+rVV10": 1.07, "rev-vdW-DF2": 0.97, "optB88-vdW": 1.27, "HSE06-D3(BJ)": 1.03, "ωB97M-V": 1.08}, "log10_rate_constant_per_second": {"r²SCAN+rVV10": [6.3, 8.8, 10.4, 11.6], "rev-vdW-DF2": [7.5, 9.7, 11.2, 12.3], "optB88-vdW": [3.9, 6.8, 8.8, 10.1], "HSE06-D3(BJ)": [6.8, 9.1, 10.7, 11.8], "ωB97M-V": [6.1, 8.6, 10.3, 11.5], "spread": [3.6, 2.9, 2.4, 2.2]}}, "log10_chance_that_a_colliding_molecule_reacts_before_it_leaves": {"r²SCAN+rVV10": [-9.6, -8.5, -7.8, -7.3], "rev-vdW-DF2": [-10.1, -9.0, -8.2, -7.6], "optB88-vdW": [-9.7, -8.6, -7.9, -7.3], "HSE06-D3(BJ)": [-11.3, -9.9, -9.0, -8.2], "ωB97M-V": [-10.4, -9.2, -8.4, -7.7], "spread": [1.7, 1.4, 1.2, 0.9]}, "log10_rate_per_site_per_second": {"r²SCAN+rVV10": [-4.8, -3.8, -3.1, -2.6], "rev-vdW-DF2": [-5.3, -4.2, -3.5, -2.9], "optB88-vdW": [-4.9, -3.9, -3.2, -2.6], "HSE06-D3(BJ)": [-6.5, -5.2, -4.3, -3.6], "ωB97M-V": [-5.6, -4.5, -3.7, -3.1], "spread": [1.7, 1.4, 1.2, 1.0]}}]}, "notes_on_the_results": {"doubts": ["The layer is crowded, in that its weakest molecule gains 0.3 eV less than a lone one in r²SCAN+rVV10. Any one molecule's loss can relieve that, so a fast loss may only thin the layer."]}, "run_times": ["r²SCAN+rVV10 relaxation, with the learned potential PET-MAD choosing the steps, 7 runs (145 to 159 atoms): 108 to 191 s each on 16 vCPUs (AMD EPYC, Intel Xeon).", "r²SCAN+rVV10 single point, with a search for lower electronic states, 10 runs (145 to 159 atoms): 58 to 205 s each on 16 vCPUs (AMD EPYC, Intel Xeon).", "r²SCAN+rVV10 relaxation of a molecule in the DFT code, with the learned potential PET-MAD choosing the steps, 2 runs (3 to 14 atoms): 14 to 26 s each on 8 vCPUs (AMD EPYC).", "r²SCAN+rVV10 single point of a molecule in the DFT code, with a search for lower electronic states, 2 runs (3 to 14 atoms): 15 to 27 s each on 8 vCPUs (AMD EPYC).", "search for the step's paths with the learned potential PET-MAD and D3(BJ) (159 atoms): 6,806 s on 32 vCPUs (AMD EPYC).", "r²SCAN+rVV10 search for saddles and their ends in the DFT code, with the learned potential PET-MAD choosing the steps (159 atoms): 3,169 s on 16 vCPUs (Intel Xeon).", "anneals by molecular dynamics, and relaxations with a learned potential, and not DFT (145 atoms): 84 s on one shared H100.", "rev-vdW-DF2 single point, with a search for lower electronic states, 2 runs (145 to 156 atoms): 51 to 55 s each on 16 vCPUs (AMD EPYC).", "optB88-vdW single point, with a search for lower electronic states, 2 runs (145 to 156 atoms): 108 to 130 s each on 16 vCPUs (Intel Xeon).", "HSE06-D3(BJ) single point, with a search for lower electronic states, 2 runs (145 to 156 atoms): 262 to 438 s each on 16 vCPUs (Intel Xeon).", "ωB97M-V single point, with a search for lower electronic states, 2 runs (145 to 156 atoms): 2,257 to 2,460 s each on 16 vCPUs (Intel Xeon).", "rev-vdW-DF2 single point of a molecule in the DFT code, with a search for lower electronic states, 2 runs (3 to 14 atoms): 9 to 27 s each on 8 vCPUs (AMD EPYC).", "optB88-vdW single point of a molecule in the DFT code, with a search for lower electronic states, 2 runs (3 to 14 atoms): 16 to 25 s each on 8 vCPUs (AMD EPYC).", "HSE06-D3(BJ) single point of a molecule in the DFT code, with a search for lower electronic states, 2 runs (3 to 14 atoms): 10 to 30 s each on 8 vCPUs (AMD EPYC).", "ωB97M-V single point of a molecule in the DFT code, with a search for lower electronic states, 2 runs (3 to 14 atoms): 44 to 73 s each on 8 vCPUs (AMD EPYC).", "rev-vdW-DF2 single points on 4 structures in the DFT code, with a search for lower electronic states (159 atoms): 531 s on 16 vCPUs (Intel Xeon).", "optB88-vdW single points on 4 structures in the DFT code, with a search for lower electronic states (159 atoms): 198 s on 16 vCPUs (AMD EPYC).", "HSE06-D3(BJ) single points on 4 structures in the DFT code, with a search for lower electronic states (159 atoms): 2,453 s on 16 vCPUs (Intel Xeon).", "ωB97M-V single points on 4 structures in the DFT code, with a search for lower electronic states (159 atoms): 8,081 s on 16 vCPUs (Intel Xeon).", "r²SCAN+rVV10 force constants by finite differences in the DFT code, 10 runs (145 to 159 atoms): 408 to 2,089 s each on 16 vCPUs (Intel Xeon).", "r²SCAN+rVV10 force constants by finite differences in the DFT code, 2 runs (3 to 14 atoms): 57 to 1,216 s each on 8 vCPUs (AMD EPYC, Intel Xeon)."]}